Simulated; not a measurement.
{"formula": "LiGaSe2", "space_group": "Pna2_1", "property": "relaxed structure and ground state", "method": {"name": "rev-vdW-DF2", "program": "VASP 6.6.1", "in_general": "The crystal is relaxed with density functional theory in VASP, a plane-wave PAW code, using rev-vdW-DF2, a nonlocal van der Waals functional, with spin. DFT starts from a learned potential's guess (PET-MAD or PET-OMat) where that lies near the starting structure, and from the starting structure too where the guess goes far. A few collinear magnetic orders are tried wherever a moment survives, and the relaxation keeps the starting symmetry unless such an order lowers it. All this is at 0 K, for perfectly ordered crystals, without zero-point energy, spin–orbit coupling or a Hubbard U. VASP gives the energies, forces and stresses, and our own optimiser moves the atoms and the cell, with the stress corrected for the finite cutoff."}, "values": {"volume_Å3_per_atom": 23.6, "density_g_per_cm3": 4.13, "formation_energy_eV_per_atom": -0.9, "band_gap_eV": 2.0, "least_direct_gap_eV": 2.0, "magnetic_order": "none"}, "structure": {"cell": {"a": 6.908, "b": 8.262, "c": 6.617}, "sites": [["Li", "4a", 0.0881, 0.1218, 0], ["Ga", "4a", 0.0743, 0.626, 0.0027], ["Se", "4a", 0.0687, 0.6212, 0.3722], ["Se", "4a", 0.0911, 0.1316, 0.3834]], "relaxed_in": "rev-vdW-DF2", "starting_structure": "a measured one from the Crystallography Open Database", "before_relaxation": {"space_group": "Pna2_1", "cell": {"a": 6.832, "b": 8.237, "c": 6.535}, "sites": [["Li", "4a", 0.09, 0.122, 0], ["Ga", "4a", 0.073, 0.6259, 0.0049], ["Se", "4a", 0.0661, 0.6186, 0.3727], ["Se", "4a", 0.0936, 0.1348, 0.3884]]}}, "measured": ["Measured at an unlisted temperature: a = 6.832 Å, b = 8.237 Å and c = 6.535 Å (Isaenko et al., Crystal Research and Technology 38, 379, 2003; COD 1531591). The relaxed volume is 2.7% larger. In the measured cell, the relaxed fractional coordinates put every atom within 0.04 Å of its measured place."], "notes_on_the_results": {"notes": ["Relaxed LiGaSe₂: space group Pna2_1, 16 atoms in the primitive cell, 23.60 Å³ per atom, 4.13 g/cm³", "Neighbours: Li has 4 Se at 2.52 to 2.55 Å [LiSe₄ tetrahedron]. Ga has 4 Se (1 at 2.43, 2 at 2.44 and 1 at 2.45 Å) [GaSe₄ tetrahedron, angles 107 to 113°]. Se1 has 2 Ga at 2.43 and 2.45 Å and 2 Li at 2.52 and 2.53 Å. Se2 has 2 Ga at 2.44 Å and 2 Li at 2.54 and 2.55 Å. The shortest Li–Ga distance is 3.93 Å.", "Formation energy: −0.900 eV per atom, from bcc Li (space group Im-3m), α-Ga (space group Cmce) and trigonal Se (space group P3_121).", "Magnetism: no moments survive from a start with parallel spins.", "Band gap (rev-vdW-DF2): 2.00 eV, direct, at Γ."]}, "run_times": {"this_calculation": ["VASP, rev-vdW-DF2 single point, 2 runs (16 atoms): 43 s (3×3×3 k-mesh, spin-polarised, light settings) and 48 s (72 k-points) on 32 vCPUs (AMD EPYC).", "The learned potential PET-OMat, finite-difference Hessian to precondition DFT's relaxation (16 atoms): 10 s on 4 vCPUs (AMD EPYC).", "VASP, rev-vdW-DF2 relaxation (16 atoms, 3×3×3 k-mesh, 3 steps): 76 s on 32 vCPUs (AMD EPYC).", "VASP, rev-vdW-DF2 single point with band energies (16 atoms, 36 k-points, bands at 70 k-points): 1.8 min on 32 vCPUs (AMD EPYC).", "Together these used 2.4 vCPU-hours."]}}